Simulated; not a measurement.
{"formula": "CrPd2Au", "space_group": "P4/mmm", "property": "magnetic moments under pressure", "method": {"name": "r²SCAN, from cells of slightly less and more volume with the shape and atoms relaxed, at 0 K", "program": "dft", "known_error": "In our tests of r²SCAN on three strongly magnetic metals, the net moment's fall with pressure was within 12% of the measured one in two of them, but three times too small in YFe₂, and in 29 crystals whose d ln m/d ln V was 1 or more, another meta-GGA found no magnetic order in half, and typically differed by a factor of two in the rest."}, "notes": ["The values leave out spin–orbit coupling.", "The remaining notes are on the crystal's structure and ground state.", "r²SCAN can give a metal moments that are too large, or that the real one lacks, and can choose the wrong order."], "values": {"log_moment_slope_with_log_volume": 0.43, "hydrostatic_bulk_modulus_GPa": 159}, "structure": {"cell": {"a": 3.996, "c": 3.88}, "sites": [["Cr", "1a", 0, 0, 0], ["Pd", "2e", 0, 0.5, 0.5], ["Au", "1c", 0.5, 0.5, 0]], "relaxed_in": "r²SCAN", "starting_structure": "a calculated one from the Alexandria database"}, "ground_state": {"method": "r²SCAN", "program": "dft", "energy_above_hull_meV_per_atom": 0, "magnetic_order": "antiferromagnetic"}, "notes_on_the_results": {"notes": ["With 2% less and more volume (steps of 0.02 in ln V), and the shape and atoms relaxed, in the same magnetic order, the pressure changes by +3.34 and −3.00 GPa, which is a bulk modulus of 159 GPa. Each 1% of volume changes a by 0.36% and c by 0.29%.", "The integral of the spin density's size, which is 1.04 μB per atom, changes by −0.88% when squeezed and by +0.85% when stretched, so d ln m/d ln V is 0.43."]}, "run_times": {"this_property": ["r²SCAN relaxation in a fixed cell, 5 runs (8 atoms, 9×9×9 k-mesh, spin-polarised, 1 step): 10 to 11 s each on 16 vCPUs (AMD EPYC), summing to 53 s."]}}